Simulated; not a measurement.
{"formula": "Sr2InSbO6", "space_group": "P2_1/c", "property": "quasiparticle band gap", "method": {"name": "G₀W₀ from r²SCAN, without phonons or spin–orbit coupling, but for the values that name the coupling", "program": "dft", "known_error": "In our tests on 25 oxides such as SnO₂, CaO and LaAlO₃, G₀W₀ from r²SCAN missed 12 measured band gaps by 0.4 eV on average, either way, and lay 0.3 above 13 edges of absorption."}, "notes": ["For the gap with spin–orbit coupling, each band edge is moved as the coupling moves it in r²SCAN.", "Excitons absorb light below this gap: by some tens of meV in a covalent semiconductor, by up to several tenths of an eV in an oxide, and by 1 to 4 eV where molecular ions or separate groups, such as NO₂⁻ or VO₄³⁻, hold them.", "The DFT code gives the quasiparticle levels, and our own scripts extrapolate them in plane waves and k-points and interpolate them onto a denser mesh of k-points.", "Coordinates of k are in the reciprocal axes of the conventional cell."], "caution": "The crystal's structure or ground state is in some doubt; see the notes after the results.", "values": {"band_gap_eV": 4.13, "gap_type": "indirect, but nearly direct", "valence_top_at": "zone-boundary point k = (0.5, 0.5, −0.5)", "conduction_bottom_at": "Γ", "least_direct_gap_eV": 4.18, "least_direct_gap_at": "Γ", "numerical_error_eV": 0.06, "quasiparticle_weight_at_valence_top": 0.77, "quasiparticle_weight_at_conduction_bottom": 0.83, "gap_between_the_same_states_in_r²SCAN_eV": 2.64, "gap_between_the_same_states_with_bare_exchange_eV": 11.4, "band_gap_with_spin_orbit_eV": 4.14, "least_direct_gap_with_spin_orbit_eV": 4.19}, "measured": ["Measured: band gap 4.2 eV (powder, diffuse reflectance).", "Measured: optical gap 4.0 eV (roughly, leaving aside a weak absorption at lower energies, at room temperature, by diffuse reflectance, on a powder)."], "structure": {"cell": {"a": 5.736, "b": 5.754, "c": 9.925, "beta": 125.2}, "sites": [["Sr", "4e", 0.2563, 0.0298, 0.75], ["In", "2a", 0, 0, 0], ["Sb", "2d", 0.5, 0, 0.5], ["O", "4e", 0.1901, 0.016, 0.2604], ["O", "4e", 0.2628, 0.7064, 0.0362], ["O", "4e", 0.3338, 0.2258, 0.038]], "relaxed_in": "r²SCAN", "starting_structure": "a calculated one from the Materials Project"}, "ground_state": {"method": "r²SCAN", "program": "dft", "energy_above_hull_meV_per_atom": 0, "band_gap_eV": 2.64, "band_gap_with_spin_orbit_eV": 2.64, "magnetic_order": "none"}, "notes_on_the_results": {"notes": ["On 24 k-points, with the screening and the empty bands cut off at 100 eV, G₀W₀'s gap is an unconverged 3.91 eV. Extrapolating the mesh, from 8 and 24 points, changes that by −0.01 eV. Extrapolating the basis, by runs with harder PAW files and cutoffs of up to 260 eV on a coarser mesh, and by a remainder that is fitted to higher cutoffs in small cells, changes it by +0.24 eV. The numerical error is about ±0.06 eV, mostly from the basis.", "Spin–orbit coupling changes r²SCAN's gap by under 0.02 eV.", "The remaining notes are on the crystal's structure and ground state.", "Learned potentials relaxed some other structures of this formula and put them higher, and DFT didn't calculate them, so one may still be lower."]}, "run_times": {"this_property": ["G₀W₀@r²SCAN quasiparticle energies with their ground state, 4 runs (20 atoms): from 12 s (2 k-points, 692 bands, 100 eV screening cutoff) to 49 s (2 k-points, 1,386 bands, 165 eV screening cutoff) on 4 vCPUs (AMD EPYC), summing to 2.0 min.", "G₀W₀@r²SCAN quasiparticle energies with their ground state, 2 runs (20 atoms): 30 s (24 k-points, 692 bands, 100 eV screening cutoff) and 34 s (2 k-points, 2,646 bands, 260 eV screening cutoff) on 16 vCPUs (AMD EPYC).", "r²SCAN single point with band energies (20 atoms, 36 k-points, bands at 8 k-points): 13 s on 4 vCPUs (AMD EPYC).", "r²SCAN+SOC single point with band energies (20 atoms, 36 k-points, with a search for the band edges over many further k-points): 19 s on 16 vCPUs (AMD EPYC).", "Together these used 31 vCPU-minutes."]}}